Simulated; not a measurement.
{"formula": "Cu2ZnSiTe4", "space_group": "I-42m", "property": "band gap under pressure", "method": {"name": "r²SCAN+rVV10, from cells of slightly less and more volume with the shape and atoms relaxed, at 0 K", "program": "dft", "known_error": "In our tests of r²SCAN on nine mostly stiff crystals without moments, the gap's dE/d ln V was on average 1.0 eV from the measured one and its dE/dP 7 meV per GPa, though a soft crystal's error per GPa can be many times that."}, "notes": ["The slopes leave out spin–orbit coupling, which can change them.", "The remaining notes are on the crystal's structure and ground state.", "r²SCAN+rVV10 puts Cu's and Ag's filled d levels too high, so such a compound's gap is typically 0.6 to 1.1 eV too narrow, and can close.", "With spin–orbit coupling a gap in r²SCAN+rVV10 is usually too narrow, so it needn't be nearer the real one than the gap without."], "structure": {"cell": {"a": 5.948, "c": 11.838}, "sites": [["Cu", "4d", 0, 0.5, 0.25], ["Zn", "2a", 0, 0, 0], ["Si", "2b", 0, 0, 0.5], ["Te", "8i", 0.2423, 0.2423, 0.3703]], "relaxed_in": "r²SCAN+rVV10", "starting_structure": "a calculated one from the Materials Project"}, "values": {"gap_slope_with_pressure_meV_per_GPa": 28.4, "gap_slope_with_log_volume_eV": -1.7, "least_direct_gap_slope_with_log_volume_eV": -3.07, "hydrostatic_bulk_modulus_GPa": 59.9}, "ground_state": {"method": "r²SCAN+rVV10", "program": "dft", "energy_above_hull_meV_per_atom": 9, "band_gap_eV": 0.5, "band_gap_with_spin_orbit_eV": 0.33, "magnetic_order": "none"}, "notes_on_the_results": {"notes": ["With 2% less and more volume (steps of 0.02 in ln V), and the shape and atoms relaxed, the pressure changes by +1.26 and −1.14 GPa, which is a bulk modulus of 59.9 GPa. Each 1% of volume changes a by 0.34% and c by 0.32%.", "The r²SCAN+rVV10 gap changes by +35 meV when squeezed and by −33 meV when stretched, so dE/d ln V is −1.70 eV and dE/dP is 28.4 meV per GPa.", "The least direct gap changes by +61 meV when squeezed and by −62 meV when stretched, so its dE/d ln V is −3.07 eV and its dE/dP is 51.3 meV per GPa."]}, "run_times": {"this_property": ["r²SCAN+rVV10 relaxation in a fixed cell, 5 runs (8 atoms, 200 k-points): from 10 s (1 step) to 87 s (3 steps) on 16 vCPUs (AMD EPYC), summing to 2.5 min.", "r²SCAN+rVV10 single point with band energies, 3 runs (8 atoms, 147 k-points, bands at 37 k-points): 40 to 44 s each on 4 vCPUs (AMD EPYC), summing to 2.1 min.", "Together these used 48 vCPU-minutes."]}}